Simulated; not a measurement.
{"formula": "Li4AmSb2", "space_group": "R-3m", "property": "electric field gradients and quadrupole couplings", "method": {"name": "r²SCAN", "program": "dft", "known_error": "In our tests on 74 crystals, none a known magnet or with a U, 83 quadrupole couplings lay typically 10% from the measured ones, but small ones can be far off, and in four salts with nearly degenerate d orbitals Fe's Mössbauer splittings were mostly 1.6 to 3 times too large."}, "notes": ["The gradients are for atoms at rest. Vzz is the tensor's principal value of largest size. A coupling is the size of eQVzz/h, for the isotope's tabulated quadrupole moment Q (Stone, IAEA, INDC(NDS)-0833, 2021). A site's number counts its element's sites in the structure's order.", "Spin–orbit coupling is left out, which can move the gradients at and beside Am and Sb. In our tests it moved some heavy elements' by next to nothing, and Bi's in Bi₂Se₃ by over half.", "The gradients are those of the magnetic state, whose order, uneven filling of the orbitals or slight distortion can give a site a gradient or an asymmetry that the structure's symmetry forbids. Where it makes a site's atoms differ, the largest is given. An NQR line leaves out the hyperfine field of that order, which would split it.", "The remaining notes are on the crystal's structure and ground state.", "Nearly all the compounds of Am from which the hull is built are copies of like elements' compounds, so a missing competing phase is likelier than usual.", "A partly filled 5f shell has several states in r²SCAN, and a calculation can end in one that is up to 0.1 eV per atom above the lowest, with another gap and another ranking of the magnetic orders. In our tests, r²SCAN's volumes for metals with moments on americium ran from 4 to 15% too large. In our tests against measurement, r²SCAN bound trivalent americium too weakly, by about 0.8 eV for each Am atom, and tetravalent by 0.4. So it can make americium divalent where it really isn't.", "The ground state's moments on americium are the spins alone, without the orbital moments that spin–orbit coupling brings. In trivalent americium, the usual kind, the orbital moment cancels the spin, so americium may really have no moment.", "DFT can miss strong correlation in the 5f bands of americium, so the real states at the Fermi level may be quite different.", "r²SCAN can give a metal moments that are too large, or that the real one lacks, and can choose the wrong order."], "caution": "Some of these results are doubtful; see the notes after them.", "values": {"sites": {"Li1": {"Vzz_1e21_V_per_m2": -0.06, "asymmetry": 0.0, "isotope": "7Li", "quadrupole_coupling_size_MHz": 0.061, "highest_NQR_line_MHz": 0.031}, "Li2": {"Vzz_1e21_V_per_m2": 0.21, "asymmetry": 0.0, "isotope": "7Li", "quadrupole_coupling_size_MHz": 0.203, "highest_NQR_line_MHz": 0.101}, "Am": {"Vzz_1e21_V_per_m2": null}, "Sb": {"Vzz_1e21_V_per_m2": 2.65, "asymmetry": 0.0, "Vzz_axis": "along c (towards a neighbouring Li)", "isotope": "121Sb", "quadrupole_coupling_size_MHz": 34.8, "highest_NQR_line_MHz": 10.4}}}, "structure": {"cell": {"a": 4.669, "c": 24.738}, "sites": [["Li", "6c", 0, 0, 0.1364], ["Li", "6c", 0, 0, 0.425], ["Am", "3a", 0, 0, 0], ["Sb", "6c", 0, 0, 0.2512]], "relaxed_in": "r²SCAN", "starting_structure": "a guess, made by putting other elements into another crystal's structure, with its cell estimated from like compounds, by learned potentials and a fit to DFT's volumes"}, "ground_state": {"method": "r²SCAN", "program": "dft", "energy_above_hull_meV_per_atom": 13, "magnetic_order": "ferromagnetic"}, "notes_on_the_results": {"notes": ["In 10²¹ V/m², Vzz comes out as −4.49 (asymmetry 0.00) at Am. That isn't given as a value, since the f shell may be partly filled, and this calculation can't be relied on for which of its orbitals are filled.", "By Löwdin's projections, Sb's p orbital along the axis of Vzz holds 1.48 electrons, and the two across it 1.49 each on average. These counts move charge from anions to cations, so they compare only between sites with like neighbours, and to about 0.03 electron. So small an imbalance says little about the gradient.", "At Li1 and Li2, a coarser mesh of k-points may change the gradient by up to a quarter, or by 0.04 × 10²¹ V/m² where it is small.", "The remaining notes are on the crystal's structure and ground state.", "Spin–orbit coupling takes the ground state's density of states at the Fermi level from 0.12 to 0.41 per eV per atom."]}, "run_times": {"this_property": ["r²SCAN single point with electric field gradients, 2 runs (7 atoms, spin-polarised): 28 s (2,916 k-points) and 38 s (1,372 k-points) on 16 vCPUs (AMD EPYC).", "r²SCAN single point (7 atoms, 578 k-points, spin-polarised): 74 s on 4 vCPUs (AMD EPYC).", "Together these used 23 vCPU-minutes."]}}